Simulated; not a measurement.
{"formula": "ScCo2NiC", "space_group": "P4/mmm", "property": "magnetocrystalline anisotropy and orbital moments", "method": {"name": "r²SCAN with spin–orbit coupling, in the projected form, by second variation, summed by tetrahedra, without the spins' canting", "program": "dft", "known_error": "On 20 ferromagnetic metals in our tests, given their measured structures and orders, it had the measured easy direction for 16 and the anisotropy constant within a factor of two for 10, but another order can reverse its sign. r²SCAN has no unique form for spins that can tilt. On 60 random magnets with small cells, in the DFT code but with smearing, older PAW data and coarser k-meshes, the spin–orbit part in its multicollinear form, which we trust less, differed from the projected form's by a median of 21%, and had the other sign for 6."}, "notes": ["The anisotropy is for 0 K, and includes the dipolar energy. We haven't tested the orbital moments against measurements.", "The remaining notes are on the crystal's structure and ground state.", "r²SCAN puts the magnetic metals Cr, Fe and Co too low in energy beside many of their compounds, so one that has been made can seem unstable, most of all where that element is among its competing phases.", "r²SCAN can give a metal moments that are too large, or that the real one lacks, and can choose the wrong order."], "values": {"anisotropy_constant_MJ_per_m3": -0.53, "anisotropy_energy_meV_per_magnetic_atom": -0.094, "easy_plane_at_right_angles_to": "c", "direction_is_clear_of_the_k_point_error": true, "field_that_turns_it_out_of_the_plane_T": 2.0, "spin_magnetisation_T": 0.65, "orbital_moments_μB": {"spins along c": {"Sc": -0.008, "Co": 0.03, "Ni": 0.014, "C": 0.003}, "spins along a": {"Sc": -0.01, "Co": 0.042, "Ni": 0.008, "C": 0.003}}}, "structure": {"cell": {"a": 3.868, "c": 3.817}, "sites": [["Sc", "1a", 0, 0, 0], ["Co", "2e", 0, 0.5, 0.5], ["Ni", "1c", 0.5, 0.5, 0], ["C", "1d", 0.5, 0.5, 0.5]], "relaxed_in": "r²SCAN", "starting_structure": "a calculated one from the Alexandria database"}, "ground_state": {"method": "r²SCAN", "program": "dft", "energy_above_hull_meV_per_atom": 103, "magnetic_order": "ferromagnetic"}, "notes_on_the_results": {"notes": ["Spin–orbit coupling is added to the collinear state by second variation. In r²SCAN the spin moments within atomic spheres are Sc −0.21, Co 1.49, Ni 0.49, C 0.12 μB. The magnetic atoms are taken to be those of Co.", "The spins lie in the plane at right angles to c. Along c they cost 0.094 meV per magnetic atom more, so K = −0.53 MJ/m³, to within about 0.01 from the k-points and how they are summed.", "In meV per magnetic atom, the energy along a less that along c is made of −0.078 from spin–orbit coupling in second variation with smearing, −0.003 from removing the smearing and −0.014 from the dipolar fields between the atoms (without a sample's shape). Half the change in each element's spin–orbit energy is Sc +0.001, Co −0.019, Ni −0.058, C +0.000. That splits what two elements cause together equally between them, and would add up to the first part if second order were exact.", "Orbital moments are means over a site's atoms, projected on orthogonalised (Löwdin) atomic orbitals, in second variation, and positive where parallel to the atom's spin.", "As a magnet it has no easy axis, and so no magnetic hardness.", "The dipolar part is summed over the spin density of the run without spin–orbit coupling. It leaves out each atom's field on itself, taking an atom to be all the points that lie nearest to it. With touching spheres as the atoms, it would be −0.011 meV per magnetic atom, in place of −0.014.", "In its projected form, r²SCAN sees the spin density only along the direction that is being tested, so a tilt of the spins away from that direction has no exchange field. Symmetry lets the spins cant when they lie along some of these directions. The projected form leaves out the energy of that canting, which can exceed the whole anisotropy, and reverse its sign.", "The finest k-mesh has 5,488 points. The directions' energies are summed on it by tetrahedra, which have no smearing but converge more slowly with the k-mesh. The density, the spin and orbital moments and the elements' shares have a Gaussian smearing of 0.1 eV. The PAW data and the cutoff, of 561 eV, are the defaults of the DFT code."]}, "run_times": {"this_property": ["r²SCAN single point (5 atoms, 686 k-points, spin-polarised): 23 s on 4 vCPUs (Intel Xeon).", "NumPy and SciPy, dipolar sum over the spin density: 5 s on 4 vCPUs (Intel Xeon).", "r²SCAN single point with force-theorem magnetic anisotropy, continued from the converged state (5 atoms, 686 k-points, 5,488-point k-mesh for the non-self-consistent bands, spin-polarised): 2.9 min on 4 vCPUs (Intel Xeon).", "Together these used 13 vCPU-minutes."]}}